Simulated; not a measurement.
{"formula": "C15H18N2O3", "space_group": "P-1", "property": "effective masses", "method": {"name": "r²SCAN+rVV10 without spin–orbit coupling or phonons, as the bare bands' conductivity masses, averaged over each edge's carriers at 300 K", "program": "The DFT code and BoltzTraP2 26.3.1"}, "notes": ["A carrier's mass is the harmonic mean over directions.", "The distance to the next band is the least at one k-point, among the states within 0.1 eV of the edge.", "A density-of-states mass gives the effective density of states at 300 K, and can lie under the conductivity mass where a band isn't parabolic.", "Values are capped at 50 mₑ. A heavier mass is only rough, and the interpolation's noise can make it far too light.", "Coordinates of k are in the reciprocal axes of the conventional cell."], "caution": "Some of these results are doubtful; see the notes after them.", "structure": {"cell": {"a": 7.802, "b": 8.518, "c": 10.783, "alpha": 83.66, "beta": 74.15, "gamma": 66.53}, "sites": [["C", "2i", 0.0289, 0.2878, 0.4791], ["C", "2i", 0.0442, 0.8282, 0.3102], ["C", "2i", 0.0888, 0.6922, 0.396], ["C", "2i", 0.1161, 0.0194, 0.6542], ["C", "2i", 0.1872, 0.1374, 0.4407], ["C", "2i", 0.1926, 0.4002, 0.7727], ["C", "2i", 0.2319, 0.003, 0.5287], ["C", "2i", 0.2523, 0.3745, 0.9907], ["C", "2i", 0.3346, 0.7373, 0.1272], ["C", "2i", 0.3369, 0.3051, 0.8531], ["C", "2i", 0.3793, 0.1138, 0.8529], ["C", "2i", 0.3915, 0.3355, 0.0738], ["C", "2i", 0.4004, 0.7255, 0.9895], ["C", "2i", 0.4358, 0.7208, 0.5711], ["C", "2i", 0.477, 0.6631, 0.2068], ["H", "2i", -0.0002, 0.3923, 0.4107], ["H", "2i", 0.07, 0.8637, 0.11], ["H", "2i", 0.0552, 0.3862, 0.8143], ["H", "2i", 0.1469, 0.9182, 0.7248], ["H", "2i", 0.1386, 0.3298, 0.0428], ["H", "2i", 0.2047, 0.571, 0.3635], ["H", "2i", 0.1633, 0.5371, 0.7687], ["H", "2i", 0.1829, 0.5145, 0.988], ["H", "2i", 0.2784, 0.1244, 0.3435], ["H", "2i", 0.2471, 0.3492, 0.6747], ["H", "2i", 0.2503, 0.0901, 0.9042], ["H", "2i", 0.3179, 0.675, 0.6006], ["H", "2i", 0.413, 0.7164, 0.3039], ["H", "2i", 0.4231, 0.0666, 0.7544], ["H", "2i", 0.4637, 0.7543, 0.6564], ["H", "2i", 0.4345, 0.3789, 0.4826], ["H", "2i", 0.4945, 0.0388, 0.9002], ["H", "2i", 0.5122, 0.5244, 0.2143], ["O", "2i", 0.1045, 0.8286, 0.951], ["O", "2i", 0.3293, 0.3563, 0.1908], ["O", "2i", 0.3909, 0.8615, 0.4842], ["N", "2i", 0.1478, 0.8144, 0.1791], ["N", "2i", 0.2866, 0.7635, 0.9066]], "relaxed_in": "r²SCAN+rVV10", "starting_structure": "a measured one from the Crystallography Open Database"}, "values": {"electron_mass_mₑ": 10, "electron_masses_by_direction_mₑ": {"at 4° from [1−10]": 4.0, "at 4° from c": 29, "at 16° from [110]": "over 50"}, "electron_density_of_states_mass_mₑ": 7.8, "effective_density_of_conduction_states_at_300_K_per_cm3": 5.4e+20, "conduction_bottom_at": "zone-boundary point k = (0, 0, 0.5)", "distance_to_the_next_conduction_band_eV": 0.09, "hole_mass_mₑ": 39, "hole_masses_by_direction_mₑ": {"at 3° from [1−10]": 15, "at 5° from c": "over 50", "at 13° from [110]": "over 50"}, "hole_density_of_states_mass_mₑ": 15, "effective_density_of_valence_states_at_300_K_per_cm3": 1.5e+21, "valence_top_at": "zone-boundary point k = (0, 0, 0.5)", "distance_to_the_next_valence_band_eV": 0.0}, "ground_state": {"method": "r²SCAN+rVV10", "program": "dft", "energy_above_hull_meV_per_atom": 232, "magnetic_order": "none"}, "notes_on_the_results": {"notes": ["Electrons, whose edge lies at the zone-boundary point k = (0, 0, 0.5): 3.95 mₑ at 4° from [1−10], 29.1 at 4° from c and 97 at 16° from [110], with a harmonic mean of 10.1. Their density-of-states mass, with all bands and valleys, is 7.77 mₑ. At the edge's own wavevector, the next band lies 0.27 eV higher. Among the states within 0.1 eV of the edge, that vertical distance falls to about 0.09 eV.", "Holes, whose edge lies at the zone-boundary point k = (0, 0, 0.5): 15.2 mₑ at 3° from [1−10], 120 at 5° from c and 340 at 13° from [110], with a harmonic mean of 38.6. Their density-of-states mass, with all bands and valleys, is 15.3 mₑ. At the edge's own wavevector, the next band lies 0.12 eV lower. Among the states within 0.1 eV of the edge, that vertical distance falls to zero.", "The gap of these bands, 1.59 eV, is well under HSE06's with spin–orbit coupling, 2.85, so their edges may be other states than the real ones, or have other shapes.", "The remaining notes are on the crystal's structure and ground state.", "Its volume ends 8% smaller than in the measured structure from which it began. The calculation leaves out thermal and zero-point expansion.", "In our tests on crystals of molecules, so narrow a gap in r²SCAN+rVV10 was typically 25 to 40% narrower than HSE06's, which may itself be too narrow."], "on_the_method": {"known_error": "We have no test on crystals of molecules or on bands as narrow as its electrons' and holes', whose masses depend strongly on the functional, and whose real carriers often hop as small polarons."}}, "run_times": {"this_property": ["r²SCAN+rVV10 single point with band energies, 4 runs (76 atoms, 18 k-points): from 39 s (bands at 62 k-points) to 2.9 min (bands at 320 k-points) on 16 vCPUs (Intel Xeon), summing to 6.7 min.", "BoltzTraP2, band interpolation and Boltzmann transport (76 atoms, 5 bands, 290 irreducible k-points): 3 s on 4 vCPUs (Intel Xeon).", "Together these used 1.8 vCPU-hours."]}}